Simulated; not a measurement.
{"formula": "Tl5SbSe4Cl2", "space_group": "Amm2", "property": "Mössbauer parameters", "of": {"nucleus": "121Sb"}, "method": {"name": "r²SCAN+rVV10", "program": "dft", "known_error": "In our tests its isomer shifts missed 16 measured ones by 0.5 mm/s on average, and its quadrupole couplings missed 83 measured ones of various elements, three of them Sb's, by 10% in the median."}, "notes": ["The parameters are for atoms at rest. Velocities are for the γ ray of 37.13 keV. The coupling is eQVzz, for the ground level's tabulated quadrupole moment Q of −543 mb (Stone, IAEA, INDC(NDS)-0833, 2021).", "The isomer shift is against InSb, from the density at the nucleus by a straight line that is fitted to the measured shifts of 16 sites. In our tests that line put InSb itself at +0.47 mm/s, and not at zero. How well it ranks similar crystals hasn't been tested.", "Spin–orbit coupling is left out, which can move the gradients at and beside Tl and Sb. In our tests it moved some heavy elements' by next to nothing, and Bi's in Bi₂Se₃ by over half.", "The remaining notes are on the crystal's structure and ground state.", "Without spin–orbit coupling, a narrow gap in r²SCAN+rVV10 of a compound of Sb, Te, Hg or Tl can be too wide as well as too narrow."], "caution": "The crystal's structure or ground state is in some doubt; see the notes after the results.", "structure": {"cell": {"a": 9.803, "b": 9.907, "c": 7.901}, "sites": [["Tl", "2a", 0, 0, 0], ["Tl", "8f", 0.2478, 0.1828, 0.4256], ["Sb", "2b", 0.5, 0, -0.0202], ["Se", "4c", 0.287, 0, 0.8084], ["Se", "4e", 0.5, 0.209, 0.1522], ["Cl", "4d", 0, 0.2822, 0.1879]], "relaxed_in": "r²SCAN+rVV10", "starting_structure": "a calculated one from the Alexandria database"}, "values": {"sites": {"Sb": {"isomer_shift_mm_per_s": 1.49, "quadrupole_coupling_mm_per_s": 0.64, "Vzz_1e21_V_per_m2": -1.47, "asymmetry": 0.08, "Vzz_axis": "along b"}}}, "ground_state": {"method": "r²SCAN+rVV10", "program": "dft", "energy_above_hull_meV_per_atom": 58, "magnetic_order": "none"}, "notes_on_the_results": {"notes": ["By Löwdin's projections, Sb's valence shell holds 1.42 s and 2.61 p electrons, of which the p orbital along the axis of Vzz holds 0.87 electrons, and the two across it 0.87 each on average. These counts move charge from anions to cations, so they compare only between sites with like neighbours, and to about 0.03 electron. In our tests an imbalance of under 0.2 electron followed the gradient poorly. In a few test crystals an s electron was worth about −19 mm/s of shift, and a p electron +1.", "The remaining notes are on the crystal's structure and ground state.", "The crystal's relaxation moved far from the starting structure."]}, "run_times": {"this_property": ["r²SCAN+rVV10 single point with electric field gradients (12 atoms, 108 k-points): 36 s on 4 vCPUs (Intel Xeon).", "r²SCAN+rVV10 single point (12 atoms, 108 k-points): 54 s on 4 vCPUs (Intel Xeon).", "Together these used 6.0 vCPU-minutes."]}}